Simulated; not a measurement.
{"formula": "Mg2Mo3O8", "space_group": "P6_3mc", "property": "point defect", "of": {"defect": "Mo vacancy"}, "method": {"name": "HSE06 supercell at one k-point, with the atoms held where r²SCAN left them after a search in PBEsol, and corrected for its size", "program": "VASP 6.6.1, with our DFT code for the band gap and the permittivities, our DFT code for the search for higher spins, and pydefect 0.10.1 for the correction", "known_error": "This sort of defect wasn't checked systematically, but donors' levels deeper than 0.1 eV were 0.3 eV from measured ones on average, and anion vacancies' 0.5 eV."}, "notes": ["Charges from +2 to −4 were calculated, in a supercell of 78 atoms whose images lie 9.9 Å apart. There, at one mean-value k-point, away from Γ, VASP relaxed 58 defect structures with PBEsol, and then, with r²SCAN, the best at each charge that the defect held. A relaxation stops, often at its first step in the second functional, once it is predicted to gain under 4 meV more in the first or 8 meV in the second, and that gain is counted. One that runs out of steps may have up to 50 meV left. The size correction (after Kumagai and Oba) uses a static permittivity of 6.8 to 13.8 by axis.", "The remaining notes are on the crystal's structure and ground state.", "The gap in r²SCAN is typically 20 to 30% too narrow, by our tests."], "caution": "Some of these results are doubtful; see the notes after them.", "values": {"host_band_gap_eV": 2.98, "stable_charges": [2, 1, 0, -1, -2], "transition_levels": [{"charges": "+2/+1", "above_valence_band_eV": null, "below_conduction_band_eV": null}, {"charges": "+1/0", "above_valence_band_eV": 1.12, "below_conduction_band_eV": 1.86}, {"charges": "0/-1", "above_valence_band_eV": 1.75, "below_conduction_band_eV": 1.23}, {"charges": "-1/-2", "above_valence_band_eV": 2.13, "below_conduction_band_eV": 0.85}]}, "structure": {"cell": {"a": 5.754, "c": 9.923}, "sites": [["Mg", "2b", "1/3", "2/3", 0], ["Mg", "2b", "1/3", "2/3", 0.4355], ["Mo", "6c", 0.1455, 0.8545, 0.6968], ["O", "2a", 0, 0, 0.0543], ["O", "2b", "1/3", "2/3", 0.8024], ["O", "6c", 0.1674, 0.8326, 0.3138], ["O", "6c", 0.4875, 0.5125, 0.5806]], "relaxed_in": "r²SCAN", "starting_structure": "a measured one from the Crystallography Open Database"}, "ground_state": {"method": "r²SCAN", "program": "our DFT code", "energy_above_hull_meV_per_atom": 0, "magnetic_order": "none"}, "notes_on_the_results": {"notes": ["VASP then ran HSE06 on five of the defect's structures and on the perfect cell, with the atoms held. Those are the states that were stable in r²SCAN or might become so, and the hybrid hasn't tested any other charge. The valence-band top is the perfect cell's highest level, moved by r²SCAN's step from its k-point to the true top, and the gap of 3.0 eV is HSE06's by our DFT code.", "As the Fermi level rises through the gap, the defect's charge goes from +2 to +1, then 0, then −1, then −2. (+1/0) lies 1.12 eV above the valence-band top and 1.86 eV below the conduction-band bottom. (0/−1) lies 1.75 eV above the valence-band top and 1.23 eV below the conduction-band bottom. (−1/−2) lies 2.13 eV above the valence-band top and 0.85 eV below the conduction-band bottom.", "At a charge of −2, its 6 nearest O (at first 1.95 to 2.15 Å away) move by up to 0.2 Å outwards and 0.1 Å inwards. At a charge of −1, with one unpaired electron and 56% of the atoms' spin on one Mo, its 6 nearest O (at first 1.95 to 2.15 Å away) move by up to 0.2 Å outwards and 0.1 Å inwards. At a charge of 0, its 6 nearest O (at first 1.95 to 2.15 Å away) move by up to 0.3 Å outwards and 0.1 Å inwards. At a charge of +1, with one unpaired electron and 78% of the atoms' spin on two Mo, its 6 nearest O (at first 1.95 to 2.15 Å away) move by up to 0.2 Å outwards and 0.1 Å inwards. At a charge of +2, its 6 nearest O (at first 1.95 to 2.15 Å away) move by up to 0.2 Å outwards and 0.1 Å inwards.", "Where a closed shell's last filled and first empty orbitals lay close in energy and were at least partly localised, our DFT code relaxed it in r²SCAN both without spin and as a triplet. For the charge of 0, where they lay 0.77 eV apart, the triplet lies 0.10 eV higher than the closed shell. So the spin at 0 is unsure in r²SCAN. Our DFT code then ran HSE06 on both spins, each held at its own structure in r²SCAN. In HSE06 the triplet at 0 is 0.15 eV higher than the closed shell. No state with opposed spins and no net moment was sought.", "At a charge of +2, HSE06 leaves a force of 0.7 eV/Å, net of any in the perfect cell, on an atom, so that state might gain up to some tenths of an eV by relaxing.", "At a charge of −2 or above, the vacancy's holes can bond the anions around it in many ways. So further starting structures brought those anions together, or moved one towards the empty site. The most promising new structures, if any, were also relaxed in r²SCAN, and count where it finds them clearly lower. A still lower one isn't ruled out. Not every starting structure settled in the search for a distortion that traps a hole at a charge of −2, so a lower state at a charge of −1 may have been missed.", "In the study in r²SCAN, the last hole at a charge of +2 is bound hardly more deeply, if at all, than one that traps itself in the perfect crystal, which gains 0.61 eV with its self-interaction avoided. So it may belong or pass to the host, and that charge may not be stable. In such a compound of Mo, HSE06's gap may be too wide as well as too narrow, and the levels' depths err with it.", "At one or more charges, the potentials at the distant atoms, on which the correction for the supercell's size is aligned, disagree among themselves. So that correction is unusually uncertain there, and the values that it's likeliest to spoil aren't given."]}, "run_times": {"this_property": ["Our DFT code, r²SCAN single point (26 atoms, 48 k-points): 14 s on 4 vCPUs (Intel Xeon).", "Our DFT code, HSE06 single point with band energies (26 atoms, 48 k-points, bands at 1 k-point): 59 s on 16 vCPUs (AMD EPYC).", "Our DFT code, r²SCAN single point with band energies (26 atoms, 75 k-points, bands at 4 k-points): 21 s on 4 vCPUs (Intel Xeon).", "Our DFT code, r²SCAN DFPT Γ-point phonons, permittivity and Born charges with their ground state (26 atoms, 75 k-points, further k-points of its own for the field's response): 3.0 min on 16 vCPUs (Intel Xeon).", "pydefect, finite-size charge corrections, 57 runs: 2 to 5 s each on 4 vCPUs, summing to 2.3 min.", "Our DFT code, r²SCAN relaxation of a supercell's atoms, to compare its spins, 2 runs (77 atoms, 1 k-point): 2.0 min (3 steps) and 12 min (spin-polarised, 6 steps) on 4 vCPUs (Intel Xeon).", "Our DFT code, HSE06 single point of a supercell, to compare its spins, 2 runs (77 atoms, 1 k-point): 5.4 min and 9.6 min (spin-polarised) on 4 vCPUs (Intel Xeon).", "Its runs, timed or not, include those on the perfect crystal, and the semilocal search for the defect's structures."]}}